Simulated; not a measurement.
{"formula": "KPuO2(NO3)3", "space_group": "C2/c", "property": "band gap", "method": {"name": "HSE06, without phonons or spin–orbit coupling", "program": "dft", "known_error": "We have no test on such magnets, and in our tests on four magnetic dioxides of actinides HSE06 missed the measured gap by 0.3 eV on average."}, "notes": ["Whether the gap is direct is left open, since the calculated cell is nearly 3 copies of a smaller one, whose bands it folds together.", "Spin–orbit coupling, which is left out, splits a partly filled f shell, and may change this gap markedly.", "The remaining notes are on the crystal's structure and ground state.", "A partly filled 5f shell has several states in r²SCAN, and a calculation can end in one that is up to 0.1 eV per atom above the lowest, with another gap and another ranking of the magnetic orders.", "r²SCAN puts the filled 5f levels of plutonium too high and the empty ones too low, so the real gap may be much wider than r²SCAN's, as it was by 1.5 to 2 eV in our tests of three dioxides.", "r²SCAN can choose the wrong magnetic order, or give one to a crystal that really has none."], "caution": "The crystal's structure or ground state is in some doubt; see the notes after the results.", "values": {"band_gap_eV": 3.5, "gap_type": null, "least_direct_gap_eV": null, "band_gap_with_spin_orbit_eV": null}, "structure": {"cell": {"a": 13.56, "b": 9.395, "c": 7.885, "beta": 116.37}, "sites": [["K", "4c", 0.25, 0.25, 0], ["Pu", "4e", 0, 0.2392, 0.25], ["N", "4e", 0, 0.5456, 0.25], ["N", "8f", 0.1619, 0.0815, 0.5689], ["O", "4e", 0, 0.6747, 0.25], ["O", "8f", 0.071, 0.4733, 0.3861], ["O", "8f", 0.0952, 0.0202, 0.4167], ["O", "8f", 0.0969, 0.2399, 0.1624], ["O", "8f", 0.1492, 0.2152, 0.576], ["O", "8f", 0.2328, 0.0165, 0.6988]], "relaxed_in": "r²SCAN", "starting_structure": "a guess, made by putting other elements into another crystal's structure, and relaxing or resizing it with learned potentials"}, "ground_state": {"method": "r²SCAN", "program": "dft", "energy_above_hull_meV_per_atom": 0, "band_gap_eV": 1.61, "band_gap_with_spin_orbit_eV": 1.5, "magnetic_order": "ferromagnetic", "kind_of_order_is_decided_in_this_method": false}, "notes_on_the_results": {"notes": ["HSE06 with spin–orbit coupling isn't set up here for magnets. The change that the coupling makes in r²SCAN would leave a gap of 3.39 eV, but what it does to this partly filled shell there needn't hold in HSE06.", "The remaining notes are on the crystal's structure and ground state.", "The ground state's moments on plutonium are the spins alone, without the orbital moments that spin–orbit coupling brings. The real moments on plutonium, and their order, may be quite different, or they may vanish.", "The magnetic order is undecided, since the lowest states are too close to rank with confidence."]}, "run_times": {"this_property": ["HSE06 single point with band energies (32 atoms, 3×3×3 k-mesh, bands at 5 k-points, spin-polarised): 15 min on 16 vCPUs (Intel Xeon).", "HSE06 single point with band energies (32 atoms, 3×3×3 k-mesh, bands at 5 k-points, spin-polarised): 9.3 min on 32 vCPUs (Intel Xeon).", "PBEsol+U single point, 2 runs (32 atoms, 9 k-points, spin-polarised): 27 to 48 s each on 4 vCPUs (Intel Xeon).", "PBEsol+U single point (32 atoms, 9 k-points, spin-polarised): 49 s on 16 vCPUs (Intel Xeon).", "PBEsol+U search for the lowest filling of the orbitals (32 atoms, 9 k-points, spin-polarised, light settings): 5.6 min on 4 vCPUs (Intel Xeon).", "Together these used 9.5 vCPU-hours."]}}